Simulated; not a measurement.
{"formula": "ZnGa2O4", "space_group": "Fd-3m", "property": "the electronic and static permittivities, Born charges and optical vibrations at Γ", "method": {"name": "the dielectric response, starting from the crystal as relaxed in r²SCAN+D3", "program": "our DFT code", "run_in": "r²SCAN+D3", "as_run": ["Our DFT code calculated the response to a field and the vibrations at Γ by perturbation theory in r²SCAN+D3, for the relaxed crystal."], "by_quantity": ["birefringence: r²SCAN+D3, of the electrons alone, at long wavelengths; in size", "refractive index: r²SCAN+D3, of the electrons alone, at long wavelengths"], "in_general": "Perturbation theory gives the electronic permittivity and, except in most magnets, the Born charges. Where it can't take the ground state's functional, another stands in. Harmonic vibrations give the ions' part. Against measurements, r²SCAN's electronic permittivity was typically 5% off (HSE06's 2%), at worst 31% high or 66% low, and the top frequency 3%. Across 120 crystals, r²SCAN's static permittivity was typically 4% off below 20, and 21% above. Our DFT code gives the electrons' response and force constants. A repeat uses VASP. Our own scripts take slopes where runs give only forces or Berry phases, impose symmetry and sum rules, find the modes, and apply Gonze and Lee's formulas."}, "notes": ["Our DFT code calculated the response to a field and the vibrations at Γ by perturbation theory in r²SCAN+D3, for the relaxed crystal."], "structure": {"origin_choice": 2, "cell": {"a": 8.305}, "sites": [["Zn", "8a", 0.125, 0.125, 0.125], ["Ga", "16d", 0.5, 0.5, 0.5], ["O", "32e", 0.2615, 0.2615, 0.2615]], "relaxed_in": "r²SCAN+D3", "starting_structure": "a calculated one from the Materials Project"}, "values": {"electronic_permittivity": 3.83, "static_permittivity": 10.3, "refractive_index": 1.957, "birefringence": 0, "lowest_optical_vibration_at_Γ_in_cm⁻¹": 134, "highest_vibration_at_Γ_without_the_longitudinal_shift_in_cm⁻¹": 717, "highest_vibration_at_Γ_with_the_longitudinal_shift_in_cm⁻¹": 717}, "notes_on_the_results": {"notes": ["Electronic permittivity ε∞, with the ions held: 3.83. Well below the gap and above the vibrations, the mean gives a refractive index of 1.957.", "Born charges in e, as means over directions: Zn +2.23, Ga +3.09 (principal values +2.81, +2.81 and +3.64), O −2.10 (principal values −2.34, −1.98 and −1.98).", "Static permittivity, with the ions free and the cell held: 10.3. Of the 6.51 that the ions add to the mean, 4.63 comes from the vibration at 399 cm⁻¹ (kinetic energy 67% O and 32% Ga) and 1.17 from that at 334 cm⁻¹ (71% Ga and 19% Zn). The lowest vibration that adds 0.1 or more is at 175 cm⁻¹ (54% Zn and 37% Ga), and adds 0.30. The polar vibrations' mean frequency, weighted by what each adds and taken over inverse squares, is 358 cm⁻¹.", "Optical vibrations at Γ, without the longitudinal shift, in cm⁻¹: 134 (×3), 175* (×3), 185 (×3), 221 (×2), 334 (×3), 334* (×3), 370 (×2), 399* (×3), 408, 426 (×3), 470 (×3), 557 (×2), 566* (×3), 611 (×3), 703, 717. Those marked * are infrared-active. The lowest one's kinetic energy is 93% Ga, and the highest one's 100% O. With the field that a long polar wave brings, the polar vibrations reach 676 cm⁻¹ at most, so the highest frequency is still the 717 of one that isn't polar."]}, "run_times": {"this_calculation": ["Our DFT code, r²SCAN+D3 DFPT Γ-point phonons, permittivity and Born charges with their ground state (14 atoms, 4×4×4 k-mesh, 6×6×6 k-mesh for the field's response in a reduced basis): 3.9 min on 16 vCPUs (AMD EPYC)."]}}